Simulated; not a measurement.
{"formula": "Sb4Se3", "space_group": "R-3m", "property": "lattice thermal conductivity", "of": {"temperature_K": 600}, "method": {"name": "the phonons' Boltzmann equation with three-phonon, four-phonon and isotope scattering but none by electrons, and wave-like tunnelling between branches, on forces from r²SCAN+rVV10", "program": "The DFT code, phono3py 4.13 and FourPhonon 1.3, with our own scripts for the force constants", "known_error": "In our tests near 300 K, some in PBEsol, crystals that were too anharmonic for this method or had imaginary modes came out at 0.3 to 4 times the measured value."}, "notes": ["An element's sites are numbered in the order in which the structure lists them.", "The supercells' electrons are smeared by 0.2 eV, which weakens any anomaly that comes from the Fermi surface.", "Wavevectors q are in the reciprocal axes of the conventional cell.", "The values leave out spin–orbit coupling."], "caution": "Some of these results are doubtful; see the notes after them.", "values": {"conductivity_W_per_m_K": null}, "structure": {"cell": {"a": 4.12, "c": 81.28}, "sites": [["Sb", "6c", 0, 0, 0.0352], ["Sb", "6c", 0, 0, 0.2469], ["Sb", "6c", 0, 0, 0.3177], ["Sb", "6c", 0, 0, 0.4647], ["Se", "6c", 0, 0, 0.1086], ["Se", "6c", 0, 0, 0.1837], ["Se", "6c", 0, 0, 0.4011]], "relaxed_in": "r²SCAN+rVV10", "starting_structure": "a calculated one, made by putting other elements into a structure from the Materials Project or the Crystallography Open Database and relaxing it with the learned potential PET-OMat"}, "ground_state": {"method": "r²SCAN+rVV10", "program": "dft", "energy_above_hull_meV_per_atom": 22, "magnetic_order": "none"}, "notes_on_the_results": {"notes": ["The conductivity isn't settled, since at 600 K the calculated widths of its phonons are on average 24.7% of their frequencies, counting none as over 100%, and we trust this perturbation theory only up to 8%. The fitted force constants give no imaginary phonon.", "Much of the heat would pass by tunnelling between modes, which this method overestimates in a crystal of weakly bound layers, chains or molecules. The solution itself came to 0.59 W/(m K), as a mean over directions. That and the figures below may be far off, and count as no values. In our tests, crystals that were too anharmonic mostly came out at 0.4 to 0.9 times their measured conductivities, but CuI at 4 times. The force constants were fitted to the forces in 86 randomly displaced supercells, without the long-range forces of Born charges, which need a gap.", "By direction, the solution came to 0.73 W/(m K) in the plane of a and b, and 0.31 along c. The lowest isn't settled, since much of it is tunnelling between modes, which this method overestimates across weakly bound layers or chains.", "In r²SCAN+rVV10 the crystal has no gap, or one of under 0.1 eV. Heat that electrons carry, which is most of a good metal's, is left out, and so is their scattering of phonons. In our test, InAs, InSb and black phosphorus, whose calculated gaps are under 0.1 eV, came within 13% of their measured conductivities. Cu, TiC and θ-TaN came within 15% of the lattice's part in published calculations that have that scattering, but W was 4 times as high. Al was about 2 to 3.5 times as high as published even without it. TiN, HfN, TaC and NbC, which were checked for their high values, were 4 to 9 times as high as published lattice parts.", "The heat capacity is 1.45 MJ/(m³ K). In displacements as large as classical thermal motion's, the cubic forces are 28% of the harmonic ones. The strongest bonds set that figure, which says little of a loosely held atom. Over all the modes, most of which carry little heat, the phonons' widths are on average 24.7% of their frequencies. Four-phonon collisions make 26% of the scattering of those that carry the heat.", "Half of the heat is carried by phonons below 38 cm⁻¹, and nine tenths below 119, in a spectrum that reaches 196. Half is carried by free paths of over 2.7 nm, in modes that hold 2.4% of the heat capacity. Half is carried by phonons that are faster than 1.5 km/s, and half by those that live longer than 2.2 ps. These medians follow whichever modes still carry the heat, so more scattering can raise them.", "By frequency, in steps of 20 cm⁻¹ from zero, the shares of the heat are 20, 33, 23, 8, 3, 4, 3 and 3%, with 4% above 160. By branch, counted from the lowest at each wavevector, the first 6 carry 14, 10, 13, 4, 3 and 4%, and the other 36 together 51%.", "These are the 8 modes with the largest shares of the heat on this mesh of 729 wavevectors, each with its number of equivalent wavevectors, its frequency, speed and lifetime, and their joint share: branch 3 at q = (0, 0, 1/3), ×2, 3 cm⁻¹, 2.3 km/s, 210 ps, 1.9%; branch 8 at q = (1/9, 0, 0), ×6, 37 cm⁻¹, 2.6 km/s, 2.3 ps, 1.4%; branch 8 at q = (1/9, 0, 1/3), ×6, 36 cm⁻¹, 2.6 km/s, 2.4 ps, 1.4%; branch 8 at q = (1/9, 0, 2/3), ×6, 36 cm⁻¹, 2.7 km/s, 2.4 ps, 1.3%; branch 3 at q = (1/9, 0, 2/3), ×6, 21 cm⁻¹, 1.9 km/s, 4.5 ps, 1.3%; branch 2 at q = (0, 0, 1/3), ×2, 3 cm⁻¹, 1.9 km/s, 200 ps, 1.2%; branch 1 at q = (0, 0, 1/3), ×2, 3 cm⁻¹, 1.9 km/s, 200 ps, 1.2%; branch 8 at q = (1/9, 0, 1), ×6, 36 cm⁻¹, 2.8 km/s, 2.3 ps, 1.2%. The modes nearest Γ also stand for the longer waves that the mesh misses, so their shares, and those of the lowest frequencies, depend on the mesh. The four-phonon rates are sampled at random, so the lifetime and share of a mode that is scattered mostly that way can be far off.", "It would be 23% higher without four-phonon scattering, the same with one isotope of each element, and 1% lower by relaxation times, which treat every collision as resisting the flow. Tunnelling between modes gives 58% of it, or 0.34 W/(m K), which is left out of the shares of the heat above. Our own correction for the longest sound waves, which phono3py's mesh samples poorly, has taken 10% off the conductivity. In grains of 100 nm, whose walls scatter every phonon, it is 0.58 W/(m K), or 98% as much. That includes 0.34 W/(m K) of tunnelling, which was calculated again with the walls' scattering added to the modes' widths. Of the heat in those grains, tunnelling aside, half is carried below 38 cm⁻¹ and nine tenths below 119, and the lowest three branches carry 38%. Tunnelling isn't calculated again for the mean values without four-phonon scattering and with one isotope of each element, but is held at 0.34 W/(m K).", "By the fitted force constants, the lowest optical mode at Γ is 16 cm⁻¹, moving the atoms mostly perpendicular to c, with 65% of its kinetic energy on Sb (32% on Sb2 and 31% on Sb4) and 35% on Se (13% on Se3 and 11% on Se1); and the lowest mode of the waves that double the cell, at q = (0, 0, 3/2), is 11 cm⁻¹, moving the atoms mostly perpendicular to c, with 58% of its kinetic energy on Sb (29% on Sb4 and 27% on Sb2) and 42% on Se (15% on Se2 and 14% on Se1). Under 40 cm⁻¹ the fit can be off by tens of cm⁻¹, and can hide a weak instability. A mode can be low because its atoms are heavy, so these shares needn't show which atom is held most loosely.", "At 600 K its phonons are strongly damped. Heat then also shifts their frequencies, which is left out, and can change the value by a third or more.", "A separate calculation of its harmonic spectrum, by frozen waves, found no imaginary mode at its own wavevectors."]}, "run_times": {"this_property": ["Drawing of randomly displaced supercells: 1 s on 4 vCPUs (AMD EPYC).", "r²SCAN+rVV10 single point, 90 runs: from 21 s (42 atoms, 16 k-points) to 91 s (70 atoms, 36 k-points) on 16 vCPUs (AMD EPYC), summing to 63 min.", "phono3py and FourPhonon, phonon Boltzmann transport with three-phonon scattering and randomly sampled four-phonon processes, after a fit of force constants to given forces (14 atoms, 729 three-phonon q-points): 5.7 min on 16 vCPUs (Intel Xeon).", "Together these used 18 vCPU-hours."]}}